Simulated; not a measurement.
{"formula": "Li3AtBr2", "space_group": "Cc", "property": "refractive index and optical absorption", "method": {"name": "r²SCAN+rVV10 by independent particles, moved to HSE06's gap, without excitons, local fields, phonons or spin–orbit coupling", "program": "dft", "known_error": "In our tests on 54 crystals with direct gaps over 1.2 eV, it missed the refractive index measured below the gap by 3% on average, while Abbe numbers were about a quarter too high, and absorption near the edge was often only half the measured."}, "notes": ["If p, d or f levels of At form a band edge, spin–orbit coupling mixes them, which can shrink the spread between polarisations.", "The onsets rest on HSE06's gap, which is too narrow in such halides, and leave out excitons, which lower a real edge and so take back part of that error. In our tests on five, that gap lay from 1.5 eV under the measured edge of absorption to 0.3 above it.", "The remaining notes are on the crystal's structure and ground state.", "Nearly all the compounds of At from which the hull is built are copies of like elements' compounds, so a missing competing phase is likelier than usual.", "Spin–orbit coupling, left out unless a result names it, is strong in At. In our r²SCAN tests it raised four astatides' formation energies by 0.2 eV per At atom, lowered KAtF₄'s by as much, and narrowed the astatides' gaps by up to 0.9 eV.", "The gap in r²SCAN+rVV10 is typically 20 to 30% too narrow, by our tests.", "With spin–orbit coupling a gap in r²SCAN+rVV10 is usually too narrow, so it needn't be nearer the real one than the gap without."], "caution": "Some of these results are doubtful; see the notes after them.", "values": {"refractive_index_at_long_wavelengths": 1.78, "electronic_permittivity": 3.18, "refractive_index_at_589_nm": 1.82, "birefringence_at_long_wavelengths": 0.004, "birefringence_at_589_nm": 0.005, "abbe_number": 29, "onset_of_direct_absorption_at_1_per_μm_eV": 4.77, "onset_above_band_gap_eV": 0.1, "onset_of_direct_absorption_at_10_per_μm_eV": 5.57, "direct_absorption_at_589_nm_per_μm": 0, "efficiency_of_an_ideal_solar_cell_0.5_μm_thick_by_direct_absorption_percent": 0.0}, "structure": {"cell": {"a": 7.428, "b": 12.855, "c": 7.401, "beta": 109.32}, "sites": [["Li", "4a", 0, 0.0823, 0], ["Li", "4a", 0.0443, 0.2312, 0.5028], ["Li", "4a", 0.0504, 0.4, 0.0355], ["At", "4a", 0.4049, 0.0883, 0.1338], ["Br", "4a", 0.4048, 0.2558, 0.6389], ["Br", "4a", 0.4064, 0.4186, 0.138]], "relaxed_in": "r²SCAN+rVV10", "starting_structure": "a guess, made by putting other elements into another crystal's structure, with its cell estimated from like compounds, by learned potentials and a fit to DFT's volumes"}, "ground_state": {"method": "r²SCAN+rVV10", "program": "dft", "energy_above_hull_meV_per_atom": 24, "magnetic_order": "none"}, "notes_on_the_results": {"notes": ["Every transition is moved up by 0.45 eV, which makes the least direct gap 4.67 eV, as in HSE06. That is also its band gap.", "The transition across r²SCAN+rVV10's least direct gap, at Γ, is allowed: its Kane energy 2|p|²/m is 2.30 eV, as a mean over polarisations.", "Some polarisation reaches 1 per μm at 4.69 eV, and at 5.04 eV all of them do, a spread of 0.35 eV. The first polarisation lies along c and the last perpendicular to the bc plane, 89° apart.", "Up to 12 eV, the mean ε₂, smoothed by 0.1 eV, has a peak of 6.7 at 8.9 eV.", "Spin–orbit coupling, which is left out, narrows the least direct gap by 0.67 eV, and may move the onsets by as much."]}, "run_times": {"this_property": ["HSE06 single point with band energies (12 atoms, 3×3×3 k-mesh, bands at 5 k-points): 15 s on 16 vCPUs (AMD EPYC).", "r²SCAN+rVV10 single point with independent-particle optics, 2 runs (12 atoms, 60 k-points): 86 s (1 k-point for the optics, 30 empty bands) and 11 min (60 empty bands, k·p interpolation between the k-points) on 4 vCPUs (Intel Xeon).", "Together these used 55 vCPU-minutes."]}}